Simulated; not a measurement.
{"property": "migration barrier of a dopant or an impurity", "host": "BeO", "host_structure": "wurtzite", "guest": "Ni", "defect": "interstitial Ni", "charge": 2, "unpaired_electrons": 2, "choice_of_charge": "A rough first look in r²SCAN tried the charges +2, +1 and 0. This one was taken as the lowest of those over part of the gap. It needn't be the stable one at a given Fermi level.", "definition": "The highest point of the lowest path that was found on which the guest can travel without end in at least one direction, counted from the defect's lowest form (a form is a relaxed local minimum), at a fixed charge and spin. As for diffusion in equilibrium, the path needn't pass through that form, though a guest that starts there has to get out of it first. The guest may take a host atom's site while that atom stays beside it (within 3.3 Å for the lowest form, unless the path has a lower one, and about 4.6 Å on the way, or 0.3 Å more in the larger cell). It leaves out the energy to form the defect, and any trapping at others.", "method": "Plane-wave PAW DFT in our DFT code, on the host's r²SCAN lattice, with the supercell fixed and all atoms free. Forms were relaxed from many starts and joined by climbing-image elastic bands, in r²SCAN at 420 eV, in 144 sites with one mean-value k-point. The search then went on from its low forms and hops in 432 sites with the Γ point. In all it took 158 relaxations and 141 bands in r²SCAN. r²SCAN's barrier is from single points on the deciding structures, at 520 eV with one mean-value k-point. HSE06's adds to each of those the change from r²SCAN to HSE06 in the 144-site cell, where both relaxed the forms and the bands. HSE06 had no search of its own. The number of unpaired electrons was held, and a path on which it changes could be lower. A charged cell has a uniform background, and no correction, which would nearly cancel in a barrier. There is no zero-point, thermal, spin–orbit or added dispersion term.", "known_errors": "Against measured barriers of interstitials, r²SCAN missed 13 in covalent semiconductors, mostly silicon, by 0.11 eV on average (at worst 0.75 too low); 5 of H, Li and He in TiO₂, SnO₂ and In₂O₃ by 0.42 eV on average (at worst 1.15 too low); and 10 loosely measured ones, most in nitrides, by 0.43 eV on average (at worst 1.15 too low). HSE06 did about as well. None was of a halogen or in HfO₂, ZrO₂ or Al₂O₃, and a measured barrier can include trapping or be along a harder direction. The search can miss a lower form or path. A second one, with other random starts and twice the effort, moved 3 of 97 barriers by over 0.1 eV. VASP, on the same structures, came within 0.02 eV of 18 r²SCAN barriers of closed-shell defects in hosts with a gap, on average, and 0.11 at worst.", "migration_barrier_eV": {"r2SCAN": 1.36, "HSE06": 1.27}, "r2SCAN_barrier_is_for_travel": "within the (0 0 1) plane", "directions": {"about": "These are r²SCAN's as relaxed, and those by extent count from form A. Directions and planes are in the conventional cell, and stand for their equivalents, which together may span more dimensions than one path does. All but the lowest had a lighter search, and so are upper bounds.", "r2SCAN_barriers_by_extent_of_travel_eV": {"within the (0 0 1) plane": 1.36, "in all three dimensions": 1.68}}, "path": {"about": "Structures and energies here are r²SCAN's as relaxed, before the final single points, and energies count from form A. A letter stands for all of a form's copies by symmetry, and a hop may be taken either way. Up to five of the lowest forms are listed, with those on the path. Other atoms than those named may lie well off their sites.", "forms": {"A": {"r2SCAN_energy_eV": 0.0, "is": "Ni between the sites. Nearest to the guest are 6 O at 1.90 to 2.07 Å and 4 Be at 2.07 to 2.27 Å."}, "B": {"r2SCAN_energy_eV": 0.03, "is": "Ni between the sites. Nearest to the guest are 6 O at 1.85 to 2.13 Å and 5 Be at 2.05 to 2.31 Å."}, "C": {"r2SCAN_energy_eV": 0.51, "is": "Ni 0.3 Å from a site of Be, with a displaced Be atom 2.2 Å from it. Nearest to the guest are 4 O at 1.82 to 2.03 Å and 1 Be at 2.20 Å."}, "D": {"r2SCAN_energy_eV": 0.57, "is": "Ni on a site of Be, with a displaced Be atom 3.0 Å from it. Nearest to the guest are 4 O at 1.86 to 1.93 Å."}, "E": {"r2SCAN_energy_eV": 0.71, "is": "Ni on a site of Be, with a displaced Be atom 2.2 Å from it. Nearest to the guest are 4 O at 1.82 to 1.93 Å and 1 Be at 2.25 Å."}, "F": {"r2SCAN_energy_eV": 0.79, "is": "Ni 0.4 Å from a site of Be, with a displaced Be atom 2.2 Å from it. Nearest to the guest are 4 O at 1.81 to 1.99 Å and 1 Be at 2.22 Å."}, "G": {"r2SCAN_energy_eV": 0.99, "is": "Ni between the sites, with a displaced Be atom 2.5 Å from it. Nearest to the guest are 6 O at 1.86 to 2.17 Å and 2 Be at 2.07 to 2.11 Å."}}, "hops": [{"hop": 1, "between": ["A", "G"], "largest_moves": "Be by 1.3 Å", "r2SCAN_energies_along_it_eV": [0.0, 0.11, 0.44, 1.04, 0.99]}, {"hop": 2, "between": ["F", "G"], "largest_moves": "Ni by 1.1 Å", "r2SCAN_energies_along_it_eV": [0.79, 0.92, 1.36, 1.13, 0.99], "is_the_highest": true, "its_moments_or_occupations_change_on_the_way": true}], "a_sequence_of_hops_that_repeats": [1, 2, 2, 1], "at_the_highest_saddle": "Nearest to the guest are 3 O at 1.78 to 1.97 Å."}, "r2SCAN_as_relaxed_by_sites_in_the_supercell_eV": {"144": 1.37, "432": 1.36, "144, for the larger cell's form and saddle": 1.37}, "structures": {"about": "The cells are the host's r²SCAN ones. The atoms are those within 4.5 Å of the guest, in Å from it, as r²SCAN relaxed them. The saddle needn't lie beside the lowest form.", "space_group": "P6_3mc (186)", "conventional_cell_ang": [[2.69, 0.0, 0.0], [-1.345, 2.33, 0.0], [0.0, 0.0, 4.37]], "supercell_ang": [[0.0, 13.979, 0.0], [-12.106, 6.99, 0.0], [0.0, 0.0, 17.479]], "lowest_form": ["Ni 0.00 0.00 0.00", "O 1.17 -0.85 1.23", "O -0.15 1.44 1.23", "O 1.23 0.71 -1.33", "O -1.51 -0.87 0.99", "O -0.19 -1.64 -1.24", "O -1.51 0.66 -1.24", "Be -1.69 -0.97 -0.72", "Be -0.18 1.58 -1.53", "Be 1.28 -0.94 -1.53", "Be 1.26 0.73 1.75", "Be -0.13 -1.72 1.67", "Be -1.55 0.74 1.67", "Be 2.57 1.49 -0.62", "O 2.52 1.46 1.02", "Be -0.15 -3.24 -0.62", "Be -2.88 1.49 -0.62", "O 2.59 -1.68 -1.26", "O -0.16 3.08 -1.26", "O -0.16 -3.20 1.01", "O -2.85 1.46 1.01", "Be 1.26 0.73 -3.03", "Be 2.54 -1.65 1.57", "Be -0.16 3.02 1.57", "Be -0.26 -1.71 -2.94", "Be -1.61 0.63 -2.94", "O -2.93 -1.69 -1.22", "O -0.18 1.48 -3.27", "O 1.19 -0.89 -3.27", "O 1.21 0.70 3.32", "O -0.18 -1.66 3.26", "O -1.53 0.67 3.26", "Be -2.89 -1.67 1.57", "O -1.54 -0.89 -3.40", "Be 1.20 3.81 -0.64", "Be 3.90 -0.87 -0.64", "Be 1.20 -0.88 3.78", "Be -0.16 1.48 3.78", "O 3.87 -0.87 1.00", "O 1.18 3.79 1.00", "O 2.53 3.01 -1.19", "O 3.87 0.68 -1.19", "Be 2.54 -3.22 -0.64", "Be -1.52 3.81 -0.64", "Be -1.52 -0.88 3.78", "O 2.53 -3.19 1.00", "O -1.50 3.78 1.00", "Be 3.88 0.68 1.56", "Be 2.53 3.02 1.56", "O 1.18 -3.97 -1.19", "O -2.84 3.01 -1.19", "Be 2.68 -1.74 -2.92", "Be -0.17 3.19 -2.92", "Be -2.88 -3.25 -0.64", "Be -4.25 -0.87 -0.64", "O -2.86 -3.20 1.00", "O -4.20 -0.87 1.00", "O -1.51 -3.97 -1.18", "O -4.19 0.68 -1.18", "O 2.54 -1.65 3.22", "O -0.16 3.03 3.22", "Be -2.92 -1.69 -2.88", "Be 1.19 -3.98 1.56", "Be -2.85 3.03 1.56"], "highest_saddle": ["Ni 0.00 0.00 0.00", "O -0.17 0.67 1.64", "O 1.45 -0.29 -1.00", "O -1.69 -0.15 -0.99", "Be 1.30 -1.82 -0.40", "Be -1.42 1.35 -1.24", "Be 1.25 -0.13 2.00", "O 1.16 -1.65 1.27", "Be -1.56 -1.81 -0.35", "O -0.23 2.23 -0.92", "Be -1.57 -0.15 1.98", "O -1.51 -1.67 1.29", "O -0.16 -2.46 -0.90", "Be 2.62 0.61 -0.35", "Be 1.25 -0.18 -2.60", "O 2.53 0.63 1.32", "Be -0.16 2.24 1.95", "O -0.19 0.63 -3.02", "Be -0.17 -2.48 1.86", "Be -3.04 0.54 -0.24", "Be -1.56 -0.24 -2.72", "Be 1.20 2.95 -0.33", "O -2.87 0.62 1.34", "O 2.52 2.16 -0.88", "O 1.17 2.95 1.31", "Be -1.48 3.13 -0.23", "Be -0.09 2.24 -2.67", "O -2.76 2.12 -0.90", "Be -0.15 -2.51 -2.57", "O -1.51 2.98 1.34", "O 1.19 -1.73 -3.09", "O 2.59 -2.55 -0.90", "O 1.21 -0.15 3.58", "Be 2.53 2.19 1.86", "O -1.51 -1.75 -3.10", "O -1.54 -0.16 3.57", "O -2.88 -2.50 -0.89", "Be 2.55 -2.48 1.85", "O 3.94 -0.16 -0.88", "O 2.55 0.63 -3.10", "Be -2.86 2.19 1.89", "Be -0.16 -4.05 -0.34", "Be -0.16 0.64 4.08", "O -0.17 2.22 3.57", "Be 2.56 2.17 -2.54", "O -0.16 -4.01 1.30", "Be -2.88 -2.49 1.86", "O -2.87 0.63 -3.10", "O -0.16 -2.47 3.49", "Be 3.92 -1.72 -0.35", "Be 3.89 -0.15 1.86", "O -4.27 -0.18 -0.88", "Be 2.56 -2.51 -2.56", "O 3.88 -1.70 1.30", "O 1.22 2.97 -3.09"]}, "warnings_in_any_run_including_those_set_aside": {"cutoff_below_recommended": "The cutoff of 420 eV is below the recommended 500 eV.", "changed_orbitals": "An atom's p, d or f electrons moved to other orbitals or atoms between two SCF runs.", "lost_moment": "An atom or the cell lost its initial magnetic moment.", "changed_spin": "The magnetic moment of an atom or the cell changed by 0.3 Bohr magnetons between two SCF runs.", "neb_electronic_states": "The barrier may be based on energies from two different electronic states.", "neb_end_point": "The first end point is at least 0.074 eV higher than another geometry on the same side of the energy maximum, so the barrier from this end point is underestimated.", "band_order_not_read": "Two electronic states cross at the path's highest point."}, "run_times": ["a first look at one charge, with several r²SCAN relaxations side by side, in our DFT code (145 atoms): 360 s on 16 vCPUs (AMD EPYC).", "a stretch of the search, which is many r²SCAN relaxations and elastic bands, in our DFT code, 9 runs (145 to 433 atoms): 3,846 to 8,141 s each on 16 vCPUs (AMD EPYC).", "r²SCAN single point, in our DFT code, 4 runs (145 atoms): 14 to 23 s each on 16 vCPUs (AMD EPYC).", "r²SCAN single point, at the higher cutoff and on the finer mesh, in our DFT code, 5 runs (433 atoms): 141 to 200 s each on 16 vCPUs (AMD EPYC).", "relaxations in r²SCAN and then in HSE06, in our DFT code, 2 runs (145 atoms): 156 to 217 s each on 16 vCPUs (AMD EPYC).", "elastic bands in r²SCAN and then in HSE06, with their ends' relaxations, in our DFT code, 3 runs (145 atoms): 1,177 to 2,179 s each on 16 vCPUs (AMD EPYC).", "HSE06 single point, in our DFT code (145 atoms): 154 s on 16 vCPUs (AMD EPYC)."]}